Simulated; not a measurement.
{"formula": "Ce2TeSe3", "space_group": "Pma2", "property": "magnetic ground state among collinear orders", "method": {"name": "r²SCAN+rVV10", "program": "dft", "known_error": "On compounds of Ce, Yb and the actinides in our tests, it told rightly whether a magnet has a net moment or is an antiferromagnet in 29 of 41, and gave moments to 30 of 43 that have no magnetic order. Its competing phases and elements may have used any of our builds. Put on one zero, their energies agreed within 0.13 meV per atom in nine of ten, but about one magnetic run in fifty ended in another state."}, "notes": ["The moments are spins alone, and a site's is that within a sphere whose radius is about 0.4 of its atom's shortest bond.", "A label such as Ce1 counts that element's sites, in the structure's order.", "The values with spin–orbit coupling rest on a further run, with no atom moved and the spins started along c. All the others leave it out. A small change in Ce's spin doesn't show that the coupling matters little.", "The polarisation is averaged over about 0.1 eV.", "r²SCAN leaves the 4f electron of trivalent Ce at the Fermi level, which can make an insulator a metal. A partly filled 4f shell has several states in r²SCAN, and a calculation can end in one that is up to 0.1 eV per atom above the lowest.", "r²SCAN+rVV10 can give a metal moments that are too large, or that the real one lacks, and can choose the wrong order.", "The moment on Ce is the spin alone, without the orbital moment, which opposes the spin and is usually larger."], "caution": "Some of these results are doubtful; see the notes after them.", "structure": {"cell": {"a": 8.614, "b": 4.271, "c": 8.658}, "sites": [["Ce", "2a", 0, 0, 0], ["Ce", "2c", 0.25, 0.4763, 0.428], ["Te", "2b", 0, 0.5, 0.7146], ["Se", "2a", 0, 0, 0.3479], ["Se", "2c", 0.25, 0.4895, 0.079], ["Se", "2c", 0.25, 0.9208, 0.7122]], "relaxed_in": "r²SCAN+rVV10", "starting_structure": "a calculated one from the Open Quantum Materials Database"}, "values": {"magnetic_order": "ferromagnetic", "kind_of_order_is_decided_in_this_method": false, "net_moment_μB_per_formula_unit": 2.04, "magnetisation_T": 0.15, "site_moments_μB": {"Ce1": 1.0, "Ce2": 1.0}, "spin_polarisation_at_fermi_level_percent": 6, "with_spin_orbit": {"sizes_of_spin_moments_μB": {"Ce": 0.99}, "net_spin_moment_μB_per_formula_unit": 2.02}, "without_it_on_the_same_k_points": {"sizes_of_spin_moments_μB": {"Ce": 1.0}, "net_spin_moment_μB_per_formula_unit": 2.04}, "list_of_orders": [{"order": "spins opposed in none of the Ce1–Ce1 pairs at 4.28 Å, all at 4.31 Å, none of the Ce2–Ce2 pairs at 4.32 Å, half of the Ce1–Ce2 pairs at 4.75 Å, half at 5.83 Å, none of the Ce2–Ce2 pairs at 5.92 Å and all of the Ce1–Ce1 pairs at 6.07 Å", "energy_meV_per_magnetic_atom": -1.0}, {"order": "spins opposed in none of the Ce1–Ce1 pairs at 4.28 Å, all at 4.31 Å, all of the Ce2–Ce2 pairs at 4.32 Å, half of the Ce1–Ce2 pairs at 4.75 Å, half at 5.83 Å, all of the Ce2–Ce2 pairs at 5.92 Å and all of the Ce1–Ce1 pairs at 6.07 Å", "energy_meV_per_magnetic_atom": -0.5}, {"order": "spins opposed in none of the Ce1–Ce1 pairs at 4.28 Å, none at 4.31 Å, all of the Ce2–Ce2 pairs at 4.32 Å, half of the Ce1–Ce2 pairs at 4.75 Å, half at 5.83 Å, all of the Ce2–Ce2 pairs at 5.92 Å and none of the Ce1–Ce1 pairs at 6.07 Å", "energy_meV_per_magnetic_atom": -0.1}, {"order": "parallel spins", "energy_meV_per_magnetic_atom": 0}]}, "ground_state": {"method": "r²SCAN+rVV10", "program": "dft", "energy_above_hull_meV_per_atom": 35}, "notes_on_the_results": {"notes": ["By their coarse meshes of k-points, the list's energies can be several meV off.", "The crystal's relaxation began in space group Pc with 12 atoms in the primitive cell, and ended within 0.03 Å of the higher symmetry of space group Pma2.", "The magnetic order is undecided, since the lowest states are too close to rank with confidence. One of them has a net moment of 1.0 μB per formula unit, and the values are for another. The pairs that Se bridges at over 140° are Ce–Se–Ce at 5.92 to 6.21 Å (154 to 155°).", "This is the lowest state found from 13 collinear starts. The list's distances and energies, per Ce, are from rougher runs with fewer k-points, on the structure relaxed from parallel spins. With the two compared states relaxed and with the full k-points, the best other state lies 1.6 meV per Ce higher. The list leaves out further states, from +0.8 up."]}}